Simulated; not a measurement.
{"formula": "Cs2RbEuF6", "space_group": "P2_1/c", "property": "electric field gradients and quadrupole couplings", "method": {"name": "r²SCAN", "program": "dft", "known_error": "In our tests on 74 crystals, none a known magnet or with a U, 83 quadrupole couplings lay typically 10% from the measured ones, but small ones can be far off, and in four salts with nearly degenerate d orbitals Fe's Mössbauer splittings were mostly 1.6 to 3 times too large."}, "notes": ["The gradients are for atoms at rest. Vzz is the tensor's principal value of largest size. A coupling is the size of eQVzz/h, for the isotope's tabulated quadrupole moment Q (Stone, IAEA, INDC(NDS)-0833, 2021). A site's number counts its element's sites in the structure's order.", "Spin–orbit coupling is left out, which can move the gradients at and beside Eu. In our tests it moved some heavy elements' by next to nothing, and Bi's in Bi₂Se₃ by over half.", "The gradients are those of the magnetic state, whose order, uneven filling of the orbitals or slight distortion can give a site a gradient or an asymmetry that the structure's symmetry forbids. Where it makes a site's atoms differ, the largest is given. An NQR line leaves out the hyperfine field of that order, which would split it.", "The remaining notes are on the crystal's structure and ground state.", "r²SCAN puts Eu's filled 4f levels too high, which narrows the gap of a compound of divalent Eu or closes it, and its volume can be 5% too small. It also binds trivalent Eu too weakly, by about 0.6 eV for each Eu atom beyond its usual error, in our test against measurement.", "Beside the open 4f shell of trivalent Ce, Eu or Yb, the gap in r²SCAN usually opens at the 4f levels, and was 4 to 8 times too narrow in our tests on five oxides.", "r²SCAN can choose the wrong magnetic order, or give one to a crystal that really has none."], "caution": "Some of these results are doubtful; see the notes after them.", "structure": {"cell": {"a": 6.872, "b": 6.91, "c": 11.859, "beta": 125.57}, "sites": [["Cs", "4e", 0.259, 0.0319, 0.7492], ["Rb", "2a", 0, 0, 0], ["Eu", "2d", 0.5, 0, 0.5], ["F", "4e", 0.1963, 0.0345, 0.2773], ["F", "4e", 0.2864, 0.6927, 0.0406], ["F", "4e", 0.3557, 0.2474, 0.0475]], "relaxed_in": "r²SCAN", "starting_structure": "a guess, made by putting other elements into another crystal's structure, and relaxing or resizing it with learned potentials"}, "values": {"sites": {"Cs": {"Vzz_1e21_V_per_m2": -4.17, "asymmetry": 0.24, "isotope": "133Cs", "quadrupole_coupling_size_MHz": 0.345, "highest_NQR_line_MHz": 0.074}, "Rb": {"Vzz_1e21_V_per_m2": 0.98, "asymmetry": 0.87, "Vzz_axis": "at 58° to its shortest bond (to F)", "isotope": "87Rb", "quadrupole_coupling_size_MHz": 3.17, "highest_NQR_line_MHz": 1.78}, "Eu": {"Vzz_1e21_V_per_m2": null}, "F1": {"Vzz_1e21_V_per_m2": 0.9, "asymmetry": 0.44}, "F2": {"Vzz_1e21_V_per_m2": 0.66, "asymmetry": 0.39}, "F3": {"Vzz_1e21_V_per_m2": 0.84, "asymmetry": 0.55}}}, "ground_state": {"method": "r²SCAN", "program": "dft", "energy_above_hull_meV_per_atom": 0, "magnetic_order": "ferromagnetic", "kind_of_order_is_decided_in_this_method": false}, "notes_on_the_results": {"notes": ["In 10²¹ V/m², Vzz comes out as +3.62 (asymmetry 0.15) at Eu. That isn't given as a value, since the f shell isn't half full, and this calculation can't be relied on for which of its orbitals are filled.", "Where the asymmetry is near 1, Vzz's sign and axis say little.", "The remaining notes are on the crystal's structure and ground state.", "Learned potentials relaxed some other structures of this formula and put them higher, and DFT didn't calculate them, so one may still be lower.", "Its Eu has a moment of about 6 μB, which marks it as trivalent, or nearly so. The real trivalent ion has no moment in its ground state, since its orbital moment, which is left out here, cancels its spin. r²SCAN also puts its one empty majority-spin 4f level at or just above the Fermi level, which closes any real gap or makes it far too narrow.", "The magnetic order is undecided, since the lowest states are too close to rank with confidence."]}, "run_times": {"this_property": ["r²SCAN single point with electric field gradients (20 atoms, 100 k-points, spin-polarised): 48 s on 16 vCPUs (AMD EPYC)."]}}